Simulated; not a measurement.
{"formula": "V2Ir9Cu", "space_group": "P4/mmm", "property": "relaxed structure and formation energy", "method": {"name": "r²SCAN", "program": "dft", "known_error": "On alloys and other crystals with few anions or none in our tests, it missed measured formation enthalpies by 0.05 eV per atom and volumes by 1.5% on average. Its competing phases and elements may have used any of our builds. Put on one zero, their energies agreed within 0.13 meV per atom in nine of ten, but about one magnetic run in fifty ended in another state."}, "notes": ["A learned potential took the relaxation's first steps, and DFT finished it. No distortion of lower symmetry was looked for, except any that an order of spins or orbitals brings, so the crystal may be unstable against one.", "The values with spin–orbit coupling rest on a further run, with no atom moved. All the others leave it out.", "The hull is built from a list of measured and predicted phases of these elements, in the same method. Most of those were relaxed by a learned potential and then loosely by DFT, which in a few left the potential's cell as it was.", "In our tests the cohesive energies of 22 transition metals missed by 0.4 eV per atom on average, and a compound carries its elements' errors in proportion.", "The states at the Fermi level are averaged over about 0.1 eV.", "A label such as Ir1 counts that element's sites, in the structure's order.", "The formation energy is relative to bcc V, fcc Ir and fcc Cu.", "Our list of phases has no other structure of this formula, so none was compared."], "structure": {"cell": {"a": 3.808, "c": 11.414}, "sites": [["V", "2g", 0, 0, 0.3265], ["Ir", "1c", 0.5, 0.5, 0], ["Ir", "2e", 0, 0.5, 0.5], ["Ir", "2h", 0.5, 0.5, 0.335], ["Ir", "4i", 0, 0.5, 0.1709], ["Cu", "1a", 0, 0, 0]], "relaxed_in": "r²SCAN", "before_relaxation": {"source": "a calculated one from the Alexandria database", "space_group": "P4/mmm", "cell": {"a": 3.835, "c": 11.538}, "sites": [["V", "2g", 0, 0, 0.327], ["Ir", "1c", 0.5, 0.5, 0], ["Ir", "2e", 0, 0.5, 0.5], ["Ir", "2h", 0.5, 0.5, 0.3352], ["Ir", "4i", 0, 0.5, 0.1712], ["Cu", "1a", 0, 0, 0]]}}, "values": {"formation_energy_eV_per_atom": -0.323, "energy_above_hull_meV_per_atom": 46, "cohesive_energy_eV_per_atom": 6.77, "band_gap_eV": 0.0, "states_at_fermi_level_per_eV_per_atom": 0.67, "unenhanced_sommerfeld_coefficient_mJ_per_K2_per_mol_of_atoms": 1.57, "density_g_per_cm3": 19.01, "volume_Å3_per_atom": 13.79, "magnetic_order": "none", "formation_energy_with_spin_orbit_eV_per_atom": -0.323, "band_gap_with_spin_orbit_eV": 0.0, "states_at_fermi_level_with_spin_orbit_per_eV_per_atom": 0.7, "dimensions_of_bonding": 3, "is_polar": false, "nearest_neighbours_Å": {"V–Ir": 2.6, "Ir–Ir": 2.67, "Ir–Cu": 2.69}, "neighbours": {"V": "12 Ir (4 at 2.60, 4 at 2.69 and 4 at 2.75 Å) [cuboctahedron]", "Ir1": "4 Cu at 2.69 Å and 8 Ir at 2.73 Å [cuboctahedron]", "Ir2": "8 Ir (4 at 2.68 and 4 at 2.69 Å) and 4 V at 2.75 Å [cuboctahedron]", "Ir3": "8 Ir (4 at 2.67 and 4 at 2.68 Å) and 4 V at 2.69 Å [cuboctahedron]", "Ir4": "2 V at 2.60 Å, 8 Ir (2 at 2.67, 4 at 2.69 and 2 at 2.73 Å) and 2 Cu at 2.73 Å [cuboctahedron]", "Cu": "12 Ir (4 at 2.69 and 8 at 2.73 Å) [cuboctahedron]"}, "shortest_distances_of_other_pairs_Å": {"V–Cu": 3.73, "V–V": 3.81, "Cu–Cu": 3.81}, "lowest_mixture_of_other_formulas": [{"formula": "VIr3", "space_group": "P6_3/mmc", "share_of_atoms": 0.667, "formation_energy_eV_per_atom": -0.554, "structure_is_from": "the Materials Project"}, {"formula": "Ir", "share_of_atoms": 0.25}, {"formula": "Cu", "share_of_atoms": 0.083}], "energy_above_that_mixture_meV_per_atom": 46}, "notes_on_the_results": {"notes": ["The VIr₃ in the mixture lies 19 meV per atom below a measured form, which is in space group Pm-3m (COD 1538096).", "No lower state came from starting with parallel or opposed spins."]}, "run_times": {"relaxation_and_ground_state": ["The learned potential PET-OMat, first guess at the structure, which DFT may not use (12 atoms): 8 s on 4 vCPUs (Intel Xeon).", "r²SCAN single point, 9 runs (12 atoms): from 11 s (196 k-points, light settings) to 31 s (486 k-points) on 4 vCPUs (Intel Xeon), summing to 3.1 min.", "r²SCAN single point, 3 runs (24 atoms, spin-polarised, light settings): from 20 s (100 k-points) to 24 s (128 k-points) on 16 vCPUs (Intel Xeon), summing to 65 s.", "r²SCAN relaxation (12 atoms, 256 k-points, 6 steps): 18 s on 16 vCPUs (Intel Xeon).", "r²SCAN single point with band energies (12 atoms, 256 k-points, bands at 126 k-points): 16 s on 16 vCPUs (Intel Xeon).", "r²SCAN single point with density of states (12 atoms, 128 k-points, 1,024-point k-mesh for the density of states): 36 s on 4 vCPUs (Intel Xeon).", "r²SCAN+SOC single point with density of states (12 atoms, 128 k-points, 1,024-point k-mesh for the density of states): 38 s on 16 vCPUs (Intel Xeon).", "Together these used 52 vCPU-minutes."]}}